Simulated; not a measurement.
{"formula": "Ca3La4Co2", "space_group": "C2/m", "property": "a calculation that gave no result", "of": {"calculation": "the spins' linear response", "settings": {"transition": "Curie", "functional": "r2SCAN"}}, "method": {"name": "the spins' linear response, for the crystal as relaxed in r²SCAN", "program": "dft"}, "notes": ["The remaining notes are on the crystal's structure and ground state.", "r²SCAN puts the magnetic metals Cr, Fe and Co too low in energy beside many of their compounds, so one that has been made can seem unstable, most of all where that element is among its competing phases."], "caution": "The crystal's structure or ground state is in some doubt; see the notes after the results.", "structure": {"cell": {"a": 18.987, "b": 3.896, "c": 9.745, "beta": 116.62}, "sites": [["Ca", "2a", 0, 0, 0], ["Ca", "4i", 0.3613, 0, 0.1693], ["La", "4i", 0.0822, 0, 0.4449], ["La", "4i", 0.2842, 0, 0.6976], ["Co", "4i", 0.3251, 0, 0.431]], "relaxed_in": "r²SCAN", "starting_structure": "a calculated one from the Alexandria database"}, "ground_state": {"method": "r²SCAN", "program": "dft", "energy_above_hull_meV_per_atom": 98, "magnetic_order": "ferromagnetic", "kind_of_order_is_decided_in_this_method": false}, "notes_on_the_results": {"notes": ["The calculation in r²SCAN gave no ordering temperature. In this calculation the moments die, so there is nothing to couple.", "The remaining notes are on the crystal's structure and ground state.", "The magnetic order is undecided, since the lowest states are too close to rank with confidence. DFT often gives a metal weak moments that the real one lacks, so this one's may not be real."]}, "run_times": {"this_calculation": ["r²SCAN single point (9 atoms, 60 k-points, spin-polarised, light settings): 37 s on 4 vCPUs (AMD EPYC)."]}}